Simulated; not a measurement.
{"formula": "KLiMnO2", "space_group": "C2/m", "property": "band gap", "method": {"name": "HSE06, without phonons or spin–orbit coupling", "program": "dft", "known_error": "In our tests on 44 magnetic insulators of 3d metals, HSE06 missed the measured gap, mostly an edge of absorption, by 0.7 eV on average, and was usually too wide."}, "notes": ["Whether the gap is direct is judged in the zone of the magnetic cell, which is twice as large as the crystal's primitive cell and folds its bands.", "Excitations within a partly filled d shell can absorb light far below this gap.", "The remaining notes are on the crystal's structure and ground state.", "r²SCAN+U can choose the wrong magnetic order, or give one to a crystal that really has none."], "caution": "The crystal's structure or ground state is in some doubt; see the notes after the results.", "values": {"band_gap_eV": 3.28, "gap_type": "direct", "least_direct_gap_eV": 3.28, "sizes_of_the_largest_moments_within_atomic_spheres_μB": {"Mn": 3.92}}, "structure": {"cell": {"a": 11.075, "b": 3.377, "c": 8.339, "beta": 120.73}, "sites": [["K", "4i", 0.1586, 0, 0.1313], ["Li", "4i", 0.3375, 0, 0.5547], ["Mn", "4i", 0.0447, 0, 0.6832], ["O", "4i", 0.1626, 0, 0.5586], ["O", "4i", 0.4685, 0, 0.1935]], "relaxed_in": "r²SCAN+U (U = 1.7 eV on Mn)", "starting_structure": "a calculated one from the Materials Project"}, "ground_state": {"method": "r²SCAN+U", "program": "dft", "energy_above_hull_meV_per_atom": 0, "band_gap_eV": 2.46, "magnetic_order": "antiferromagnetic"}, "notes_on_the_results": {"notes": ["The remaining notes are on the crystal's structure and ground state.", "Learned potentials relaxed some other structures of this formula and put them higher, and DFT didn't calculate them, so one may still be lower."]}, "run_times": {"this_property": ["HSE06 single point with band energies (20 atoms, 36 k-points, bands at 7 k-points, spin-polarised): 51 s on 16 vCPUs (AMD EPYC)."]}}